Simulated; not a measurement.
{"formula": "Ti6Pd5Sn", "space_group": "Cmmm", "property": "Bader charges", "method": {"name": "r²SCAN, with Bader's analysis of the density", "program": "our DFT code", "known_error": "In our tests on over 100 crystals, our DFT code's and VASP's mean charges of an element differed by 0.01 e in the median, and by about 0.3 e at most, in perchlorates, where our DFT code's match a calculation with all the electrons."}, "notes": ["A Bader charge is not an oxidation state: in a salt it's usually smaller, and in an alloy it also counts how the atoms share the space.", "Our own script averages the atoms' charges, and gives any maximum of the density on a bond between two like atoms of a non-metal or metalloid to those atoms.", "Electrons between the atoms, as in an electride, count as an atom's unless the density has a maximum there.", "The values leave out spin–orbit coupling.", "The remaining notes are on the crystal's structure and ground state.", "r²SCAN can give a metal moments that are too large, or that the real one lacks, and can choose the wrong order."], "caution": "The crystal's structure or ground state is in some doubt; see the notes after the results.", "values": {"mean_charges_e": {"Ti": 1.2, "Pd": -1.3, "Sn": -0.69}, "mean_basin_volumes_Å3": {"Ti": 11.2, "Pd": 20.6, "Sn": 22.3}}, "structure": {"cell": {"a": 3.995, "b": 12.083, "c": 7.98}, "sites": [["Ti", "4k", 0, 0, 0.2337], ["Ti", "8n", 0, 0.3301, 0.2445], ["Pd", "2b", 0.5, 0, 0], ["Pd", "4i", 0, 0.1675, 0], ["Pd", "4j", 0, 0.1674, 0.5], ["Sn", "2c", 0.5, 0, 0.5]], "relaxed_in": "r²SCAN", "starting_structure": "a calculated one from the Alexandria database"}, "ground_state": {"method": "r²SCAN", "program": "our DFT code", "energy_above_hull_meV_per_atom": 38, "magnetic_order": "antiferromagnetic", "kind_of_order_is_decided_in_this_method": false}, "notes_on_the_results": {"notes": ["The remaining notes are on the crystal's structure and ground state.", "The magnetic order is undecided, since the lowest states are too close to rank with confidence."]}, "run_times": {"this_property": ["Our DFT code, r²SCAN single point with Bader charges (12 atoms, 432 k-points, spin-polarised): 33 s on 16 vCPUs (AMD EPYC)."]}}